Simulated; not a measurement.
{"formula": "Ca4CuAu", "space_group": "C2/c", "property": "Bader charges", "method": {"name": "r²SCAN, with Bader's analysis of the density", "program": "our DFT code", "known_error": "In our tests on over 100 crystals, our DFT code's and VASP's mean charges of an element differed by 0.01 e in the median, and by about 0.3 e at most, in perchlorates, where our DFT code's match a calculation with all the electrons."}, "notes": ["Sites are numbered by element in the order of the structure's list, and are given only where an element's atoms differ by 0.05 e or more.", "A Bader charge is not an oxidation state: in a salt it's usually smaller, and in an alloy it also counts how the atoms share the space.", "Our own script averages the atoms' charges, and gives any maximum of the density on a bond between two like atoms of a non-metal or metalloid to those atoms.", "Electrons between the atoms, as in an electride, count as an atom's unless the density has a maximum there.", "The values leave out spin–orbit coupling."], "values": {"mean_charges_e": {"Ca": 1.2, "Cu": -2.16, "Au": -2.63}, "charges_of_unlike_sites_e": {"Ca1": 1.15, "Ca2": 1.24}, "mean_basin_volumes_Å3": {"Ca": 19.1, "Cu": 44.9, "Au": 56.4}}, "structure": {"cell": {"a": 8.6, "b": 12.587, "c": 6.811, "beta": 105.54}, "sites": [["Ca", "8f", 0.0966, 0.1797, 0.0323], ["Ca", "8f", 0.1913, 0.4287, 0.4471], ["Cu", "4e", 0, 0.9999, 0.25], ["Au", "4e", 0, 0.6293, 0.25]], "relaxed_in": "r²SCAN", "starting_structure": "a calculated one from the Alexandria database"}, "ground_state": {"method": "r²SCAN", "program": "our DFT code", "energy_above_hull_meV_per_atom": 78, "magnetic_order": "none"}, "run_times": {"this_property": ["Our DFT code, r²SCAN single point with Bader charges (12 atoms, 270 k-points): 32 s on 16 vCPUs (Intel Xeon)."]}}